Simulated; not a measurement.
{"subject": "A step of wet etching: the Ga–O bond of Ga(OH)₂(H₂O)–OSi(OH)₃, attacked in water by H₃PO₄, with 3 further water molecules", "context": "The cluster is a free molecule that stands for one site of a silicate of Ga, with no lattice to hold it. A metal starts with at most four neighbours here, fewer than it has in many solids, and so may react far more easily than its film. Its levels include its uptake of water, which is taken to be fast, so they aren't like for like with a nonmetal's. It can take up only the case's own few waters, which it shares with any second metal, so it may still have too few. The etchant is met in hot phosphoric acid. Clusters and etchants are crossed systematically, so this needn't be a workable etch, and one step's rate isn't a film's etch rate.", "cluster_smiles": "O[Si](O)(O)[O:2][Ga:1]([OH])([OH])<-[OH2]", "etchant_smiles": "[OH:3]P(O)(O)=O", "numbered_atoms": "1 is the centre, 2 leaves it, and 3 or an atom like it attacks. Protons on N, O, S and halogens are free to move, so the names are of the starting forms.", "total_charge": 0, "method": {"search": "A learned potential (OrbMol-v2), with a correction for the solvent that we fitted to DFT, searched at random for the complexes, intermediates and saddles, with protons passing directly or by way of the other molecules. It kept only paths on which the named etchant breaks the named bond, though a water may bind the centre too, and which leave the cluster's other bonds whole. So an attack by another of the molecules, on another bond or on a capping group may be faster. It also left out structures with a further bridge to a metal, which can be much lower. Most of that search ran on a quicker network that we taught to copy the potential, which then refined the lowest. A second search tried more of the waters on each metal, and other ways of sharing them and their protons, at the minima and saddles of the likelier paths, and a third did so again at those that then seemed to decide the barrier. DFT converged those that seemed clearly lower, and ωB97M-V chose among them. B3LYP-D4 binds each of a metal's ligands about 10 kJ/mol more weakly than ωB97M-V. That, and its liking for H₃O⁺, were then allowed for in choosing those forms, the paths and the side wells. All structures are closed shells, so no path by way of radicals, or of the solid's own electrons and holes, was searched.", "structures_and_vibrations": "B3LYP-D4 in PySCF, in a C-PCM continuum of water with SMD's radii (but at least 2 Å for metals), then converged the lowest candidates, followed each saddle downhill to both its ends by relaxations in short steps, and gave the vibrations, by differences of its forces. Its basis is def2-SVP on H to F, and def2-TZVP on heavier atoms without the main groups' f functions, with diffuse functions on N, chalcogens and halogens. Every structure, vibration and energy here is from DFT or beyond. ", "energies": "Final energies are single points by PySCF, in the def2-TZVPD basis with density fitting, in SMD's continuum of water at 25 °C, with SMD18's radii for Br and I and at least 2 Å for each metal. Elements past Kr have def2's scalar-relativistic core potentials, and there is no other relativity, no spin–orbit coupling and no counterpoise correction. The second continuum is C-PCM, with 1.2 times the van der Waals radii (1.32 Å for H, and at least 2.4 Å for metals) and no surface tensions. The values in a vacuum are on the same structures. There most ions with two or more negative charges don't bind their last electrons, which only the basis holds in. CCSD(T) is a composite estimate of its basis limit in a vacuum, with ωB97M-V's solvation energy added: Hartree–Fock in quadruple zeta, MP2's correlation extrapolated from triple and quadruple zeta (both by PySCF), and Psi4's DLPNO-CCSD(T) less its local MP2 in triple zeta, with its normal cut-offs, but for a tight one on pairs and looser ones on triples. The bases are jun-cc-pV(n+d)Z for H, B to F and Al to Cl, cc-pwCVnZ for the d block, and aug-cc-pwCVnZ less its highest diffuse shell for the heavier p block, with core potentials from Cu on. The d block's outer cores and the heavier p block's d shells are correlated, and other cores are frozen. On 14 small reactions of ours, the local approximation was 0.014 eV (0.6% of their mean size) from canonical CCSD(T) on average, and at most 0.04 eV (3%), and bound every complex a little too weakly.", "charges_and_bond_orders": "Charges, Wiberg's bond orders (both in intrinsic atomic orbitals) and frontier levels are ωB97M-V's in SMD. Atoms are numbered by their lines in that point's own structure, and angles are in degrees.", "free_energies": "A free energy adds to each method's energy the zero-point and thermal terms of a rigid rotor and harmonic oscillator, with Grimme's free-rotor entropy for soft modes, at 1 mol/L. Each state is the lowest arrangement that was found for it, with no symmetry number or entropy of conformers, so values are for one bond. Changes of conformer and of hydrogen bonds, the moves of protons away from an intermediate's centre or within the reactants' and products' complexes, and a metal's uptake of water are all taken to be fast.", "barriers_and_rates": "The barrier is the largest rise in free energy along the path, from the separate reactants, their complex, or any intermediate that is reached before that rise's top. B3LYP-D4, with estimated thermal terms, judges which minima off the path are so reached. But where such a minimum seemed deep enough to raise the barrier, and its way in lay within about 30 kJ/mol of that top, ωB97M-V at 25 °C settles it for all methods. Every method's barrier is along the path that is lowest by ωB97M-V, which needn't be its own lowest. Rates are Eyring's, with no tunnelling or recrossing. The continuum is that of pure water at 25 °C at every temperature, which is a rough stand-in for a hot or concentrated bath, and its own entropy is counted in the energy. Bringing molecules together costs a gas's entropy here, so a barrier from the separate reactants probably grows too fast with temperature, by roughly 15 kJ/mol in 100 K, and these rates give no reliable activation energy."}, "known_errors": "These calculations missed their check against measurements, in every method. On 31 measured rates of molecules in water, ωB97M-V's barriers are 13 kJ/mol (17%) off on average, which is over a hundredfold in rate. It orders 49 of 53 clearly different pairs of molecules' rates rightly, but its differences are about as far off as the measured ones are large. Against 19 etch rates of Si, Ge and their compounds, each taken as one site's barrier, it's 27 kJ/mol (30%) off, and orders only 16 of 21 clear pairs rightly, so it doesn't predict selectivities. Its 22 activation energies are 30 kJ/mol (51%) too low on average. No molecule tested an oxidation, fluoride's attack on Si, or any bond of Si or Ge but Si–O, and nothing tested HfO₂, ZrO₂, a low-k film or any III–V compound but AlN. For metals, ωB97M-V's barriers are 15 kJ/mol (29%) too low on average for eight exchanges on dissolved Al and Ga. Against nine etch rates of metals' oxides they are 44 (54%) too low, and order only 8 of 14 clear pairs rightly. In our own tests, three new searches in place of the one, with an earlier and less thorough way of following them up, moved 102 barriers by 4 kJ/mol (6%) on average, 13 of them by over 10, and by at most 26. Converging and vibrating the structures again in a triple-zeta basis on every atom moved 21 smaller cases' barriers by 1.2 kJ/mol (1.4%) on average, and by at most 4. The forces leave out the grid's response. Adding it, on a finer grid, moved 34 structures' free energies by 0.3 kJ/mol on average (0.4% of a typical barrier), and by at most 3.", "separate_reactants": {"about": "The zero of every level is the cluster alone at 1 mol/L, and the etchant together with its waters at 1 mol/L, each in the continuum. Its metal has taken up no more water there, so the other levels include any that it then binds.", "cluster": {"centre": "Ga6", "centre's_charge": 1.41, "centre's_neighbours": [{"atoms": "Ga6–O5", "group": "O(Si), which leaves", "length_ang": 1.839, "bond_order": 0.61, "charge": -1.03, "hydrogen_bonds_accepted": 0}, {"atoms": "Ga6–O7", "group": "OH", "length_ang": 1.827, "bond_order": 0.72, "charge": -0.93, "hydrogen_bonds_accepted": 0, "angle_from_the_leaving_atom": 117}, {"atoms": "Ga6–O8", "group": "OH", "length_ang": 1.824, "bond_order": 0.72, "charge": -0.93, "hydrogen_bonds_accepted": 0, "angle_from_the_leaving_atom": 110}, {"atoms": "Ga6–O9", "group": "OH₂", "length_ang": 2.008, "bond_order": 0.38, "charge": -0.69, "hydrogen_bonds_accepted": 0, "angle_from_the_leaving_atom": 99}], "highest_filled_eV": -11.0, "lowest_empty_eV": 0.36}, "etchant_with_its_waters": {"molecules": "H₃PO₄ + 3 H₂O", "highest_filled_eV": -11.023, "imaginary_modes_counted_as_real_per_cm": ["14i"]}}, "mechanism": "binding first: the metal takes a new group, beside its waters or in place of one, and the bond breaks afterwards", "lowest_path_found": [{"point": "the reactants' complex", "molecules": "GaSiH₁₀O₈⁺ + H₂PO₄⁻ + 2 H₂O", "free_energy_at_25_C_kJ_per_mol": {"ωB97M-V": -25.2, "PBE0-D3(BJ)": -25.4, "r²SCAN-D4": -35.1, "LC-ωPBE-D3(BJ)": -21.6, "ωB97M-V in C-PCM": -30.3}, "energy_without_thermal_terms_by_ωB97M-V_kJ_per_mol": -110.2, "centre": "Ga6", "centre's_charge": 1.36, "centre's_neighbours": [{"atoms": "Ga6–O5", "group": "O(Si), which leaves", "length_ang": 1.837, "bond_order": 0.6, "charge": -1.02, "hydrogen_bonds_accepted": 0}, {"atoms": "Ga6–O7", "group": "OH₂", "length_ang": 2.077, "bond_order": 0.35, "charge": -0.7, "hydrogen_bonds_accepted": 0, "angle_from_the_leaving_atom": 91}, {"atoms": "Ga6–O8", "group": "OH", "length_ang": 1.835, "bond_order": 0.72, "charge": -0.93, "hydrogen_bonds_accepted": 0, "angle_from_the_leaving_atom": 129}, {"atoms": "Ga6–O9", "group": "OH₂", "length_ang": 2.071, "bond_order": 0.36, "charge": -0.7, "hydrogen_bonds_accepted": 0, "angle_from_the_leaving_atom": 90}, {"atoms": "Ga6–O17", "group": "OH₂", "length_ang": 1.947, "bond_order": 0.45, "charge": -0.71, "hydrogen_bonds_accepted": 0, "angle_from_the_leaving_atom": 113}]}, {"point": "saddle 1", "what": "Between the two ends of its descents, Ga6–O13 forms and H25 moves from O10 to O8.", "unstable_mode_per_cm": "587i", "that_mode_mostly_changes": ["O10–H25", "O8–H25"], "free_energy_at_25_C_kJ_per_mol": {"ωB97M-V": -0.7, "PBE0-D3(BJ)": -11.0, "r²SCAN-D4": -14.4, "LC-ωPBE-D3(BJ)": -2.4, "ωB97M-V in C-PCM": 4.6}, "energy_without_thermal_terms_by_ωB97M-V_kJ_per_mol": -73.4, "note": "By ωB97M-V, with the thermal terms, it lies under a neighbouring minimum, and so is no barrier from that side.", "centre": "Ga6", "centre's_charge": 1.4, "centre's_neighbours": [{"atoms": "Ga6–O5", "group": "O(Si), which leaves", "length_ang": 1.827, "bond_order": 0.63, "charge": -1.01, "hydrogen_bonds_accepted": 0}, {"atoms": "Ga6–O7", "group": "OH", "length_ang": 1.812, "bond_order": 0.76, "charge": -0.91, "hydrogen_bonds_accepted": 0, "angle_from_the_leaving_atom": 113}, {"atoms": "Ga6–O8", "group": "OH₂", "length_ang": 1.873, "bond_order": 0.56, "charge": -0.79, "hydrogen_bonds_accepted": 0, "angle_from_the_leaving_atom": 115}, {"atoms": "Ga6–O9", "group": "OH₂", "length_ang": 1.977, "bond_order": 0.42, "charge": -0.69, "hydrogen_bonds_accepted": 0, "angle_from_the_leaving_atom": 103}, {"atoms": "Ga6–O13", "group": "OH(P)", "length_ang": 3.196, "bond_order": 0.05, "charge": -0.87, "hydrogen_bonds_accepted": 0, "angle_from_the_leaving_atom": 73}], "other_changing_bonds": [{"atoms": "O8–H25", "length_ang": 1.198, "bond_order": 0.42}, {"atoms": "O10–H25", "length_ang": 1.212, "bond_order": 0.41}]}, {"point": "intermediate 1", "what": "an intermediate with the bond whole, and a new group other than water on the metal", "molecules": "GaSiH₁₀PO₁₁ + 3 H₂O", "free_energy_at_25_C_kJ_per_mol": {"ωB97M-V": -0.5, "PBE0-D3(BJ)": -3.0, "r²SCAN-D4": -10.7, "LC-ωPBE-D3(BJ)": 3.1, "ωB97M-V in C-PCM": 1.3}, "energy_without_thermal_terms_by_ωB97M-V_kJ_per_mol": -88.1, "centre": "Ga6", "centre's_charge": 1.36, "centre's_neighbours": [{"atoms": "Ga6–O5", "group": "O(Si), which leaves", "length_ang": 1.837, "bond_order": 0.61, "charge": -1.02, "hydrogen_bonds_accepted": 0}, {"atoms": "Ga6–O7", "group": "OH", "length_ang": 1.822, "bond_order": 0.74, "charge": -0.92, "hydrogen_bonds_accepted": 0, "angle_from_the_leaving_atom": 124}, {"atoms": "Ga6–O8", "group": "OH₂", "length_ang": 1.928, "bond_order": 0.47, "charge": -0.72, "hydrogen_bonds_accepted": 0, "angle_from_the_leaving_atom": 116}, {"atoms": "Ga6–O9", "group": "OH₂", "length_ang": 2.048, "bond_order": 0.36, "charge": -0.69, "hydrogen_bonds_accepted": 0, "angle_from_the_leaving_atom": 93}, {"atoms": "Ga6–O13", "group": "OH(P)", "length_ang": 2.214, "bond_order": 0.28, "charge": -0.82, "hydrogen_bonds_accepted": 0, "angle_from_the_leaving_atom": 88}]}, {"point": "saddle 2", "what": "Between the two ends of its descents, H27 moves from O13 to O17.", "unstable_mode_per_cm": "499i", "that_mode_mostly_changes": ["O17–H27", "O13–H27"], "free_energy_at_25_C_kJ_per_mol": {"ωB97M-V": 2.0, "PBE0-D3(BJ)": -4.5, "r²SCAN-D4": -14.3, "LC-ωPBE-D3(BJ)": 1.8, "ωB97M-V in C-PCM": 4.7}, "energy_without_thermal_terms_by_ωB97M-V_kJ_per_mol": -74.2, "centre": "Ga6", "centre's_charge": 1.35, "centre's_neighbours": [{"atoms": "Ga6–O5", "group": "O(Si), which leaves", "length_ang": 1.843, "bond_order": 0.61, "charge": -1.02, "hydrogen_bonds_accepted": 0}, {"atoms": "Ga6–O7", "group": "OH", "length_ang": 1.829, "bond_order": 0.73, "charge": -0.92, "hydrogen_bonds_accepted": 0, "angle_from_the_leaving_atom": 125}, {"atoms": "Ga6–O8", "group": "OH₂", "length_ang": 1.94, "bond_order": 0.46, "charge": -0.72, "hydrogen_bonds_accepted": 0, "angle_from_the_leaving_atom": 115}, {"atoms": "Ga6–O9", "group": "OH₂", "length_ang": 2.112, "bond_order": 0.32, "charge": -0.68, "hydrogen_bonds_accepted": 0, "angle_from_the_leaving_atom": 87}, {"atoms": "Ga6–O13", "group": "OH(P)", "length_ang": 2.073, "bond_order": 0.36, "charge": -0.87, "hydrogen_bonds_accepted": 0, "angle_from_the_leaving_atom": 93}], "other_changing_bonds": [{"atoms": "O13–H27", "length_ang": 1.168, "bond_order": 0.45}, {"atoms": "O17–H27", "length_ang": 1.255, "bond_order": 0.38}]}, {"point": "intermediate 2", "what": "an intermediate with the bond whole, and a new group other than water on the metal", "molecules": "GaSiH₁₂PO₁₂ + 2 H₂O", "free_energy_at_25_C_kJ_per_mol": {"ωB97M-V": -42.7, "PBE0-D3(BJ)": -33.9, "r²SCAN-D4": -50.6, "LC-ωPBE-D3(BJ)": -35.0, "ωB97M-V in C-PCM": -37.2}, "energy_without_thermal_terms_by_ωB97M-V_kJ_per_mol": -135.1, "centre": "Ga6", "centre's_charge": 1.3, "centre's_neighbours": [{"atoms": "Ga6–O5", "group": "O(Si), which leaves", "length_ang": 1.883, "bond_order": 0.57, "charge": -1.03, "hydrogen_bonds_accepted": 0}, {"atoms": "Ga6–O7", "group": "OH₂", "length_ang": 2.04, "bond_order": 0.37, "charge": -0.69, "hydrogen_bonds_accepted": 0, "angle_from_the_leaving_atom": 92}, {"atoms": "Ga6–O8", "group": "OH₂", "length_ang": 2.06, "bond_order": 0.36, "charge": -0.7, "hydrogen_bonds_accepted": 0, "angle_from_the_leaving_atom": 92}, {"atoms": "Ga6–O9", "group": "OH₂", "length_ang": 2.08, "bond_order": 0.34, "charge": -0.67, "hydrogen_bonds_accepted": 0, "angle_from_the_leaving_atom": 89}, {"atoms": "Ga6–O13", "group": "O(P)", "length_ang": 1.915, "bond_order": 0.51, "charge": -0.99, "hydrogen_bonds_accepted": 0, "angle_from_the_leaving_atom": 100}, {"atoms": "Ga6–O15", "group": "OH₂", "length_ang": 2.039, "bond_order": 0.38, "charge": -0.69, "hydrogen_bonds_accepted": 0, "angle_from_the_leaving_atom": 172}]}, {"point": "saddle 3", "what": "Between the two ends of its descents, H23 moves from O14 to O5.", "unstable_mode_per_cm": "699i", "that_mode_mostly_changes": ["O14–H23", "O5–H23"], "free_energy_at_25_C_kJ_per_mol": {"ωB97M-V": -32.8, "PBE0-D3(BJ)": -31.0, "r²SCAN-D4": -48.9, "LC-ωPBE-D3(BJ)": -28.1, "ωB97M-V in C-PCM": -36.6}, "energy_without_thermal_terms_by_ωB97M-V_kJ_per_mol": -110.6, "note": "By ωB97M-V, with the thermal terms, it lies under a neighbouring minimum, and so is no barrier from that side.", "centre": "Ga6", "centre's_charge": 1.3, "centre's_neighbours": [{"atoms": "Ga6–O5", "group": "OH(Si), which leaves", "length_ang": 2.0, "bond_order": 0.41, "charge": -0.92, "hydrogen_bonds_accepted": 0}, {"atoms": "Ga6–O7", "group": "OH₂", "length_ang": 2.094, "bond_order": 0.33, "charge": -0.67, "hydrogen_bonds_accepted": 0, "angle_from_the_leaving_atom": 173}, {"atoms": "Ga6–O9", "group": "OH", "length_ang": 1.897, "bond_order": 0.58, "charge": -0.9, "hydrogen_bonds_accepted": 1, "angle_from_the_leaving_atom": 95}, {"atoms": "Ga6–O10", "group": "O(P)", "length_ang": 1.943, "bond_order": 0.5, "charge": -0.98, "hydrogen_bonds_accepted": 0, "angle_from_the_leaving_atom": 91}, {"atoms": "Ga6–O15", "group": "OH₂", "length_ang": 2.047, "bond_order": 0.37, "charge": -0.7, "hydrogen_bonds_accepted": 0, "angle_from_the_leaving_atom": 89}, {"atoms": "Ga6–O16", "group": "OH₂", "length_ang": 2.064, "bond_order": 0.36, "charge": -0.69, "hydrogen_bonds_accepted": 0, "angle_from_the_leaving_atom": 95}], "other_changing_bonds": [{"atoms": "O5–H23", "length_ang": 1.2, "bond_order": 0.41}, {"atoms": "O14–H23", "length_ang": 1.212, "bond_order": 0.41}]}, {"point": "intermediate 3", "what": "an intermediate with the bond whole, and a new group other than water on the metal", "molecules": "GaSiH₁₂PO₁₂ + 2 H₂O", "free_energy_at_25_C_kJ_per_mol": {"ωB97M-V": -23.2, "PBE0-D3(BJ)": -21.3, "r²SCAN-D4": -37.2, "LC-ωPBE-D3(BJ)": -18.3, "ωB97M-V in C-PCM": -23.6}, "energy_without_thermal_terms_by_ωB97M-V_kJ_per_mol": -112.6, "centre": "Ga6", "centre's_charge": 1.3, "centre's_neighbours": [{"atoms": "Ga6–O5", "group": "OH(Si), which leaves", "length_ang": 2.077, "bond_order": 0.34, "charge": -0.86, "hydrogen_bonds_accepted": 0}, {"atoms": "Ga6–O7", "group": "OH₂", "length_ang": 2.081, "bond_order": 0.33, "charge": -0.67, "hydrogen_bonds_accepted": 0, "angle_from_the_leaving_atom": 176}, {"atoms": "Ga6–O8", "group": "OH₂", "length_ang": 2.041, "bond_order": 0.38, "charge": -0.7, "hydrogen_bonds_accepted": 0, "angle_from_the_leaving_atom": 90}, {"atoms": "Ga6–O9", "group": "OH", "length_ang": 1.892, "bond_order": 0.59, "charge": -0.89, "hydrogen_bonds_accepted": 1, "angle_from_the_leaving_atom": 92}, {"atoms": "Ga6–O10", "group": "O(P)", "length_ang": 1.911, "bond_order": 0.53, "charge": -0.98, "hydrogen_bonds_accepted": 0, "angle_from_the_leaving_atom": 90}, {"atoms": "Ga6–O16", "group": "OH₂", "length_ang": 2.054, "bond_order": 0.36, "charge": -0.69, "hydrogen_bonds_accepted": 0, "angle_from_the_leaving_atom": 93}]}, {"point": "saddle 4", "what": "Between the two ends of its descents, Ga6–O5 breaks.", "unstable_mode_per_cm": "44i", "that_mode_mostly_changes": ["O5–Ga6"], "free_energy_at_25_C_kJ_per_mol": {"ωB97M-V": -12.1, "PBE0-D3(BJ)": -15.9, "r²SCAN-D4": -22.2, "LC-ωPBE-D3(BJ)": -9.6, "ωB97M-V in C-PCM": -13.3}, "energy_without_thermal_terms_by_ωB97M-V_kJ_per_mol": -94.2, "centre": "Ga6", "centre's_charge": 1.38, "centre's_neighbours": [{"atoms": "Ga6–O5", "group": "OH(Si), which leaves", "length_ang": 2.819, "bond_order": 0.1, "charge": -0.9, "hydrogen_bonds_accepted": 0}, {"atoms": "Ga6–O7", "group": "OH₂", "length_ang": 1.967, "bond_order": 0.44, "charge": -0.69, "hydrogen_bonds_accepted": 0, "angle_from_the_leaving_atom": 168}, {"atoms": "Ga6–O8", "group": "OH", "length_ang": 1.837, "bond_order": 0.67, "charge": -0.87, "hydrogen_bonds_accepted": 1, "angle_from_the_leaving_atom": 81}, {"atoms": "Ga6–O9", "group": "OH", "length_ang": 1.832, "bond_order": 0.68, "charge": -0.87, "hydrogen_bonds_accepted": 1, "angle_from_the_leaving_atom": 81}, {"atoms": "Ga6–O10", "group": "O(P)", "length_ang": 1.85, "bond_order": 0.55, "charge": -0.97, "hydrogen_bonds_accepted": 0, "angle_from_the_leaving_atom": 74}]}, {"point": "the products' complex", "molecules": "GaH₁₀PO₉ + SiH₄O₄ + H₂O", "free_energy_at_25_C_kJ_per_mol": {"ωB97M-V": -26.6, "PBE0-D3(BJ)": -21.3, "r²SCAN-D4": -38.2, "LC-ωPBE-D3(BJ)": -19.4, "ωB97M-V in C-PCM": -29.5}, "energy_without_thermal_terms_by_ωB97M-V_kJ_per_mol": -107.1, "centre": "Ga6", "centre's_charge": 1.29, "centre's_neighbours": [{"atoms": "Ga6–O5", "group": "OH(Si), which leaves", "length_ang": 3.944, "bond_order": 0, "charge": -0.88, "hydrogen_bonds_accepted": 1}, {"atoms": "Ga6–O7", "group": "OH₂", "length_ang": 2.076, "bond_order": 0.34, "charge": -0.69, "hydrogen_bonds_accepted": 0}, {"atoms": "Ga6–O8", "group": "OH₂", "length_ang": 2.079, "bond_order": 0.34, "charge": -0.69, "hydrogen_bonds_accepted": 0}, {"atoms": "Ga6–O9", "group": "OH", "length_ang": 1.888, "bond_order": 0.58, "charge": -0.87, "hydrogen_bonds_accepted": 1}, {"atoms": "Ga6–O10", "group": "O(P)", "length_ang": 1.964, "bond_order": 0.46, "charge": -0.98, "hydrogen_bonds_accepted": 0}, {"atoms": "Ga6–O15", "group": "OH₂", "length_ang": 2.153, "bond_order": 0.3, "charge": -0.68, "hydrogen_bonds_accepted": 0}, {"atoms": "Ga6–O16", "group": "OH", "length_ang": 1.919, "bond_order": 0.54, "charge": -0.87, "hydrogen_bonds_accepted": 1}]}], "barrier": {"at_25_C_kJ_per_mol": {"ωB97M-V": 30.6, "PBE0-D3(BJ)": 22.4, "r²SCAN-D4": 28.4, "LC-ωPBE-D3(BJ)": 25.4, "ωB97M-V in C-PCM": 35.0}, "range_over_the_methods_kJ_per_mol": 12.6, "that_range_as_percent_of_ωB97M-V's_barrier": 41, "by_ωB97M-V_it_runs": "from intermediate 2 to saddle 4", "its_parts_by_ωB97M-V_kJ_per_mol": {"energy_in_a_vacuum": -71.5, "the_continuum": 112.4, "zero_point_energy": -9.9, "thermal_enthalpy": -1.2, "minus_T_times_entropy": 0.8}, "the_same_rise_by_the_structures'_B3LYP-D4_kJ_per_mol": 21.9}, "rates": [{"celsius": 25, "barrier_by_ωB97M-V_kJ_per_mol": 30.6, "log10_of_the_rate_per_second_with_1_mol_per_L_of_etchant": {"ωB97M-V": 7.4, "PBE0-D3(BJ)": 8.9, "r²SCAN-D4": 7.8, "LC-ωPBE-D3(BJ)": 8.3, "ωB97M-V in C-PCM": 6.7}}, {"celsius": 80, "barrier_by_ωB97M-V_kJ_per_mol": 31.2, "log10_of_the_rate_per_second_with_1_mol_per_L_of_etchant": {"ωB97M-V": 8.3, "PBE0-D3(BJ)": 9.5, "r²SCAN-D4": 8.6, "LC-ωPBE-D3(BJ)": 9.0, "ωB97M-V in C-PCM": 7.6}}, {"celsius": 160, "barrier_by_ωB97M-V_kJ_per_mol": 34.7, "log10_of_the_rate_per_second_with_1_mol_per_L_of_etchant": {"ωB97M-V": 8.8, "PBE0-D3(BJ)": 9.4, "r²SCAN-D4": 9.3, "LC-ωPBE-D3(BJ)": 8.7, "ωB97M-V in C-PCM": 8.4}}], "net_reaction": {"about": "That bond's reaction with the neutral reagent, between separate molecules in the continuum with no explicit water, each at 1 mol/L but for water, which is pure. Against eight measured equilibria, ωB97M-V's net reactions are 28 kJ/mol (109%) too favourable for the four in which HF replaces a borate's OH, and 6 (47%) off on average for the rest.", "smiles": "O=P(O)(O)O + O[Si](O)(O)[O][Ga]([OH])([OH])<-[OH2] >> O=P(O)(O)[O][Ga]([OH])([OH])<-[OH2] + O[Si](O)(O)O", "free_energy_at_25_C_kJ_per_mol": {"ωB97M-V": -25.1, "PBE0-D3(BJ)": -26.4, "r²SCAN-D4": -25.4, "LC-ωPBE-D3(BJ)": -26.1, "CCSD(T)": -24.0, "ωB97M-V in C-PCM": -23.8}, "energy_without_thermal_terms_by_ωB97M-V_kJ_per_mol": -24.5}, "other_saddles_or_held_points": {"about": "These are the structures' own B3LYP-D4 energies, with no thermal terms, above the reactants' complex. None is on the paths above.", "list": [{"between": ["the reactants' complex", "intermediate 2"], "is_a_saddle": true, "energy_kJ_per_mol": 26.8, "changing_bonds_ang": ["Ga–O 2.73"]}]}, "starts_in_the_search": 10273, "series": ["M(OH)₂(H₂O)–OSi(OH)₃, in which what changes is the element M", "Ga(OH)₂(H₂O)–OSi(OH)₃ with each etchant"], "structures_ang": {"the separate cluster": ["O 2.175 2.097 0.348", "Si 1.292 0.785 0.771", "O 1.664 0.654 2.360", "O 1.770 -0.565 -0.073", "O -0.274 0.920 0.463", "Ga -1.566 0.011 -0.479", "O -2.852 -0.854 0.489", "O -2.176 1.030 -1.864", "O -0.407 -1.412 -1.295", "H 2.099 2.431 -0.558", "H 1.258 -0.062 2.871", "H 2.695 -0.855 -0.067", "H -2.488 -1.242 1.300", "H -3.017 0.698 -2.213", "H 0.519 -1.312 -0.933", "H -0.692 -2.325 -1.120"], "the reactants' complex": ["O -1.282 2.892 -0.996", "Si -0.961 1.651 0.045", "O -1.780 0.290 -0.419", "O -1.552 2.033 1.522", "O 0.624 1.466 0.004", "Ga 1.912 0.158 -0.042", "O 1.934 0.227 -2.118", "O 3.737 0.346 -0.068", "O 1.848 0.025 2.024", "O -1.795 -2.323 3.706", "P -1.213 -1.553 2.431", "O -0.639 -0.206 2.818", "O -2.521 -1.334 1.547", "O -0.252 -2.504 1.774", "O 0.381 2.118 -3.174", "O -0.670 -1.473 -2.175", "O 1.155 -1.629 -0.206", "H -2.203 3.147 -1.161", "H -1.404 -0.290 -1.126", "H -1.341 1.327 2.181", "H 2.822 0.361 -2.486", "H 4.108 0.367 0.826", "H 2.355 -0.709 2.407", "H 0.909 -0.057 2.386", "H -2.381 -1.788 4.269", "H 1.347 0.936 -2.517", "H -2.342 -0.732 0.767", "H -0.172 1.786 -3.898", "H -0.251 2.483 -2.516", "H -1.226 -2.230 -2.419", "H -0.311 -1.128 -3.009", "H 0.531 -1.686 -0.979", "H 0.633 -1.969 0.601"], "saddle 1": ["O -1.800 1.186 2.072", "Si -1.548 0.315 0.703", "O -1.074 1.350 -0.482", "O -2.946 -0.370 0.149", "O -0.440 -0.784 1.058", "Ga 0.933 -1.621 0.191", "O 2.126 -2.368 1.333", "O 1.621 -0.705 -1.290", "O 0.015 -3.071 -0.790", "O 2.850 1.327 -0.880", "P 2.447 2.149 0.354", "O 1.062 2.892 0.081", "O 2.140 1.052 1.460", "O 3.437 3.177 0.774", "O -0.540 0.025 -2.774", "O 0.566 1.714 3.449", "O -2.107 -2.074 -1.946", "H -2.485 1.872 2.083", "H -0.918 0.969 -1.387", "H -3.452 -0.933 0.756", "H 2.928 -2.663 0.876", "H 0.911 -0.467 -1.939", "H -0.202 -3.856 -0.258", "H -0.839 -2.773 -1.246", "H 2.234 0.303 -1.080", "H 0.293 2.307 -0.162", "H 1.572 1.351 2.239", "H -0.572 0.391 -3.671", "H -1.157 -0.742 -2.750", "H -0.328 1.610 3.052", "H 0.631 2.651 3.690", "H -2.746 -2.647 -2.399", "H -2.611 -1.568 -1.270"], "intermediate 1": ["O -1.829 1.433 1.880", "Si -1.638 0.498 0.543", "O -1.085 1.494 -0.653", "O -3.036 -0.235 0.062", "O -0.623 -0.673 0.914", "Ga 1.028 -1.272 0.374", "O 2.167 -2.229 1.426", "O 1.603 -0.736 -1.386", "O 0.245 -2.958 -0.486", "O 2.876 1.420 -1.017", "P 2.423 1.958 0.318", "O 1.116 2.864 0.154", "O 1.870 0.638 1.109", "O 3.388 2.709 1.162", "O -0.578 -0.186 -2.774", "O 0.604 1.227 3.288", "O -2.039 -2.228 -1.676", "H -2.371 2.236 1.850", "H -0.933 1.053 -1.525", "H -3.772 0.306 -0.262", "H 2.723 -1.642 1.959", "H 0.835 -0.557 -2.006", "H 0.106 -3.687 0.140", "H -0.641 -2.777 -0.915", "H 2.156 0.131 -1.345", "H 0.330 2.399 -0.239", "H 1.434 0.862 2.004", "H -0.584 -0.008 -3.727", "H -1.169 -0.962 -2.621", "H -0.295 1.420 2.943", "H 0.916 2.061 3.674", "H -2.630 -2.875 -2.092", "H -2.597 -1.684 -1.077"], "saddle 2": ["O -2.107 1.174 1.272", "Si -2.134 0.136 -0.013", "O -1.454 0.967 -1.270", "O -3.662 -0.331 -0.381", "O -1.314 -1.176 0.380", "Ga 0.414 -1.773 0.150", "O 1.360 -2.717 1.398", "O 1.131 -1.576 -1.642", "O -0.412 -3.566 -0.603", "O 2.554 0.509 -1.385", "P 1.994 1.191 -0.160", "O 0.829 2.212 -0.557", "O 1.239 0.051 0.689", "O 2.947 1.948 0.713", "O 1.812 2.936 2.968", "O -0.832 -0.783 -3.287", "O 0.192 0.851 2.720", "H -2.517 2.049 1.198", "H -1.284 0.437 -2.088", "H -4.308 0.338 -0.652", "H 1.928 -2.123 1.910", "H 0.417 -1.374 -2.310", "H 0.209 -4.310 -0.672", "H -1.159 -3.894 -0.075", "H 1.765 -0.769 -1.659", "H 0.002 1.781 -0.906", "H 0.769 0.416 1.694", "H 2.279 2.668 2.133", "H 1.427 3.806 2.779", "H -1.529 -1.431 -3.481", "H -0.541 -0.451 -4.152", "H 0.683 1.702 2.919", "H -0.698 1.100 2.370"], "intermediate 2": ["O -2.076 1.925 -0.257", "Si -2.274 0.580 -1.213", "O -1.644 0.995 -2.672", "O -3.872 0.255 -1.435", "O -1.614 -0.718 -0.548", "Ga 0.107 -1.116 0.104", "O -0.550 -1.060 2.034", "O 0.829 -1.402 -1.804", "O -0.381 -3.137 0.063", "O 1.028 1.146 -2.207", "P 1.335 1.674 -0.802", "O 0.449 2.996 -0.553", "O 0.831 0.651 0.254", "O 2.773 2.052 -0.563", "O 1.868 -1.822 0.850", "O 3.898 -0.198 0.477", "O -1.866 1.246 2.411", "H -2.070 1.751 0.714", "H -0.659 1.112 -2.650", "H -4.429 0.951 -1.814", "H 0.161 -1.125 2.692", "H 1.002 -0.462 -2.143", "H -0.358 -3.582 0.928", "H -1.282 -3.269 -0.278", "H 1.681 -1.867 -1.833", "H -0.511 2.765 -0.464", "H -1.332 1.895 2.898", "H 2.650 -1.191 0.712", "H 2.150 -2.693 0.526", "H 3.550 0.666 0.125", "H 4.342 0.021 1.311", "H -2.695 1.173 2.911", "H -1.043 -0.213 2.229"], "saddle 3": ["O 1.879 2.611 0.613", "Si 0.419 2.208 1.222", "O -0.423 3.611 1.101", "O 0.466 1.687 2.767", "O -0.251 0.998 0.335", "Ga -0.307 -0.962 0.735", "O -0.501 -3.037 0.939", "O -3.021 0.475 -1.706", "O -0.489 -0.757 2.612", "O 0.077 -1.388 -1.122", "P 0.367 -0.480 -2.335", "O -0.374 -1.123 -3.602", "O 1.817 -0.385 -2.701", "O -0.308 0.897 -2.062", "O -2.327 -0.938 0.404", "O 1.719 -1.137 1.085", "O 3.122 0.443 -0.510", "H 2.404 1.882 0.201", "H -1.262 3.678 1.580", "H 0.099 0.754 2.873", "H -0.198 -3.374 1.799", "H -3.511 1.285 -1.493", "H -0.292 1.068 -0.862", "H -1.422 -0.769 2.870", "H 1.973 -0.972 2.007", "H -1.333 -1.237 -3.488", "H -2.121 0.773 -1.971", "H -2.707 -1.824 0.291", "H -2.629 -0.394 -0.390", "H -0.022 -3.545 0.262", "H 2.325 -0.579 0.512", "H 2.746 0.172 -1.394", "H 4.085 0.363 -0.575"], "intermediate 3": ["O 2.059 2.358 1.095", "Si 0.511 2.086 1.502", "O -0.171 3.570 1.422", "O 0.284 1.389 2.950", "O -0.177 1.029 0.415", "Ga -0.462 -1.021 0.589", "O -0.739 -3.083 0.631", "O -2.383 -0.811 -0.068", "O -0.881 -0.887 2.429", "O 0.121 -1.269 -1.215", "P 0.662 -0.310 -2.310", "O 0.117 -0.903 -3.707", "O 2.161 -0.338 -2.426", "O 0.057 1.082 -2.098", "O 3.217 0.188 -0.053", "O 1.471 -1.341 1.202", "O -2.632 0.969 -1.963", "H 2.564 1.609 0.686", "H -1.059 3.687 1.791", "H -0.190 0.497 2.901", "H -1.123 -3.459 -0.180", "H -3.029 -0.589 0.622", "H -0.091 1.214 -0.596", "H -1.832 -0.848 2.605", "H 1.602 -1.260 2.161", "H -0.852 -0.958 -3.758", "H -2.519 -0.135 -0.812", "H 2.923 0.020 -0.997", "H 4.168 0.003 -0.012", "H -1.303 -3.386 1.363", "H 2.199 -0.811 0.759", "H -3.012 0.620 -2.783", "H -1.663 1.087 -2.144"], "saddle 4": ["O -2.884 -1.882 0.529", "Si -1.431 -2.607 0.652", "O -0.674 -2.398 2.088", "O -1.648 -4.235 0.631", "O -0.526 -2.036 -0.593", "Ga -0.919 0.712 -1.079", "O -0.915 2.678 -1.142", "O -2.669 0.158 -1.140", "O 0.179 0.312 -2.490", "O -0.252 0.594 0.643", "P 0.945 1.007 1.515", "O 1.522 -0.350 2.109", "O 0.594 1.945 2.614", "O 2.063 1.646 0.607", "O -0.999 3.766 1.209", "O 2.636 0.282 -1.538", "O 2.131 -1.860 0.018", "H -2.908 -1.081 -0.070", "H -0.104 -1.619 2.212", "H -2.269 -4.599 -0.017", "H -1.559 3.102 -1.733", "H -3.278 0.887 -0.945", "H 0.001 -0.579 -2.829", "H 2.513 -1.208 -0.619", "H 2.330 1.139 -0.228", "H 3.328 0.576 -2.149", "H 1.840 -0.982 1.392", "H -0.587 4.644 1.228", "H -0.446 3.204 1.805", "H -0.963 3.141 -0.231", "H 1.761 0.311 -2.026", "H 0.454 -2.046 -0.464", "H 2.733 -2.620 0.044"], "the products' complex": ["O 2.305 1.371 2.594", "Si 1.673 2.547 1.670", "O 0.065 2.688 1.657", "O 2.319 3.908 2.327", "O 2.138 2.359 0.084", "Ga -0.882 0.037 -0.936", "O 0.675 1.123 -1.775", "O -2.525 -1.082 -0.325", "O -1.530 1.558 -0.024", "O 0.162 -0.462 0.652", "P 1.209 -1.549 0.900", "O 1.582 -2.193 -0.492", "O 2.428 -1.094 1.638", "O 0.537 -2.703 1.772", "O -2.077 0.586 -2.640", "O -0.267 -1.434 -2.005", "O -1.750 -3.509 0.584", "H 2.341 0.438 2.238", "H -0.532 2.217 0.980", "H 1.956 4.759 2.040", "H 1.274 0.560 -2.291", "H -3.016 -0.631 0.381", "H -1.896 2.238 -0.607", "H -2.389 -3.968 1.153", "H -0.305 -3.055 1.375", "H -0.946 -2.114 -2.131", "H 0.843 -1.979 -1.204", "H -2.094 1.534 -2.854", "H -1.757 0.143 -3.444", "H 1.239 1.585 -1.096", "H 3.081 2.227 -0.100", "H -2.286 -1.980 0.028", "H -1.573 -4.122 -0.148"]}, "run_times": ["search by a learned potential (OrbMol-v2) plus a model of solvation (33 atoms): 1,042 s on 32 vCPUs (AMD EPYC).", "convergence of saddles, with the descents to their ends, by B3LYP-D4 in C-PCM water, in PySCF, 10 runs (33 atoms): 356 to 1,506 s each on 16 vCPUs (AMD EPYC, Intel Xeon).", "relaxation of the lowest candidates by B3LYP-D4 in C-PCM water, in PySCF, 9 runs (33 atoms): 389 to 1,193 s each on 16 vCPUs (AMD EPYC, Intel Xeon).", "search by a learned potential (OrbMol-v2) plus a model of solvation, 6 runs (15 to 33 atoms): 152 to 2,641 s each on 16 vCPUs (AMD EPYC, Intel Xeon).", "vibrations by B3LYP-D4 in C-PCM water, in PySCF, 12 runs (33 atoms): 1,000 to 2,222 s each on 32 vCPUs (AMD EPYC, Intel Xeon).", "def2-TZVPD single points in PySCF, in four functionals in SMD water, and in ωB97M-V also in C-PCM and a vacuum, 15 runs (33 atoms): 1,218 to 2,297 s each on 8 vCPUs (AMD EPYC, Intel Xeon).", "relaxation of the lowest candidates by B3LYP-D4 in C-PCM water, in PySCF, 2 runs (15 to 16 atoms): 218 to 332 s each on 8 vCPUs (AMD EPYC).", "vibrations by B3LYP-D4 in C-PCM water, in PySCF, 4 runs (15 to 17 atoms): 212 to 239 s each on 16 vCPUs (AMD EPYC).", "relaxation of the lowest candidates by B3LYP-D4 in C-PCM water, in PySCF, 4 runs (8 to 17 atoms): 57 to 276 s each on 4 vCPUs (AMD EPYC, Intel Xeon).", "def2-TZVPD single points in PySCF, in four functionals in SMD water, and in ωB97M-V also in C-PCM and a vacuum, 6 runs (8 to 17 atoms): 118 to 348 s each on 4 vCPUs (AMD EPYC, Intel Xeon).", "search by a learned potential (OrbMol-v2) plus a model of solvation, 2 runs (8 to 9 atoms): 161 to 208 s each on 4 vCPUs (AMD EPYC).", "vibrations by B3LYP-D4 in C-PCM water, in PySCF, 2 runs (8 to 9 atoms): 62 to 79 s each on 4 vCPUs (AMD EPYC)."]}